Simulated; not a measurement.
{"formula": "SrZrF6", "space_group": "Cmme", "property": "phonon spectrum", "method": {"name": "harmonic phonons by finite displacements in r²SCAN", "program": "Our DFT code for the forces and phonopy 4.13 for the interpolation, with our own scripts for the force constants and sums", "known_error": "In our tests of r²SCAN, 11 of 136 crystals with a measured structure had an imaginary mode, and in 7 crystals whose lowest mode was at 20i to 73i cm⁻¹, VASP's lay within 9 cm⁻¹ of it."}, "notes": ["The force constants are from frozen waves at 6 distinct wavevectors, on a superlattice that is at least 10 Å across.", "The LO–TO splitting is from Born charges and ε∞ found by perturbation theory in our DFT code with r²SCAN.", "The optical frequencies at Γ are without the shift of the longitudinal modes.", "The zone's boundary is listed only where a wave doubles the cell.", "The dispersion's lines are in the reciprocal axes of the conventional cell, and run from Γ up to the wave that doubles the primitive cell. A point with * is interpolated, which is least sure for the lowest branches, and can make a real mode imaginary. At ζ = 0 the longitudinal modes have their shift for that direction.", "A negative frequency is an imaginary one.", "Wavevectors q are in the reciprocal axes of the conventional cell. After ≡ comes the shortest equivalent one.", "The remaining notes are on the crystal's structure and ground state.", "The gap of a halide in r²SCAN is typically 25 to 35% too narrow, by our tests."], "caution": "Some of these results are doubtful; see the notes after them.", "values": {"has_imaginary_modes": true, "most_imaginary_frequency_cm-1": -20, "most_imaginary_at": "Γ", "highest_frequency_cm-1": 612, "optical_frequencies_at_gamma_cm-1": [-20, 76, 97, 108, 115, 117, 119, 128, 141, 142, 151, 162, 162, 168, 176, 189, 189, 204, 204, 217, 231, 231, 232, 233, 249, 296, 298, 302, 309, 341, 355, 364, 375, 392, 394, 434, 441, 471, 474, 476, 479, 494, 506, 565, 572], "highest_longitudinal_frequency_at_gamma_cm-1": 612, "frequencies_at_zone_boundary_cm-1": {"q = (0, 0, 1/2)": [28, 65, 71, 100, 102, 116, 122, 125, 135, 140, 143, 155, 159, 167, 167, 170, 171, 177, 180, 190, 191, 200, 203, 205, 209, 232, 234, 252, 285, 297, 314, 316, 325, 341, 354, 389, 391, 401, 441, 450, 466, 476, 485, 488, 490, 561, 573, 606], "q = (1, 0, 1/2) ≡ (0, 1, 1/2)": [34, 61, 63, 71, 78, 82, 97, 104, 115, 122, 123, 126, 157, 159, 161, 169, 173, 175, 193, 195, 204, 219, 221, 225, 227, 241, 244, 250, 251, 306, 307, 336, 346, 356, 373, 376, 394, 396, 443, 459, 470, 472, 489, 503, 506, 538, 549, 569], "q = (1, 0, 0) ≡ (0, 1, 0)": [38, 58, 59, 61, 93, 97, 111, 112, 119, 123, 126, 130, 142, 148, 166, 170, 174, 176, 183, 200, 208, 208, 217, 230, 231, 232, 240, 258, 286, 291, 315, 323, 337, 351, 380, 383, 383, 384, 443, 446, 448, 466, 474, 474, 521, 563, 575, 610], "q = (1/2, 1/2, 0)": [55, 55, 62, 62, 82, 82, 120, 120, 127, 127, 138, 138, 148, 148, 164, 164, 182, 182, 197, 197, 211, 211, 215, 215, 233, 233, 269, 269, 288, 288, 297, 297, 345, 345, 381, 381, 394, 394, 444, 444, 463, 463, 483, 483, 544, 544, 572, 572], "q = (1/2, 1/2, 1/2)": [68, 68, 88, 88, 106, 106, 116, 116, 122, 122, 130, 130, 156, 156, 171, 171, 186, 186, 199, 199, 199, 199, 219, 219, 230, 230, 250, 250, 284, 284, 302, 302, 349, 349, 368, 368, 394, 394, 460, 460, 466, 466, 481, 481, 537, 537, 569, 569]}, "dispersion_cm-1": {"(ζ, 0, 0)": {"ζ = 0": [-20, 0, 0, 0, 76, 108, 115, 116, 117, 119, 128, 142, 143, 151, 161, 162, 168, 176, 189, 204, 204, 217, 231, 231, 232, 233, 249, 296, 298, 300, 302, 309, 341, 355, 364, 375, 394, 434, 441, 448, 474, 476, 479, 494, 506, 525, 565, 572], "ζ = 1/2*": [29, 30, 42, 80, 106, 108, 111, 117, 119, 127, 129, 141, 143, 157, 161, 169, 183, 185, 187, 203, 203, 212, 213, 215, 235, 240, 256, 279, 282, 286, 297, 311, 335, 352, 372, 380, 393, 420, 443, 443, 458, 472, 474, 478, 522, 560, 567, 577], "ζ = 1": [38, 58, 59, 61, 93, 97, 111, 112, 119, 123, 126, 130, 142, 148, 166, 170, 174, 176, 183, 200, 208, 208, 217, 230, 231, 232, 240, 258, 286, 291, 315, 323, 337, 351, 380, 383, 383, 384, 443, 446, 448, 466, 474, 474, 521, 563, 575, 610]}, "(0, ζ, 0)": {"ζ = 0": [-20, 0, 0, 0, 76, 97, 108, 115, 117, 128, 140, 141, 142, 151, 162, 168, 176, 189, 189, 192, 204, 204, 217, 231, 232, 233, 241, 249, 296, 298, 307, 309, 350, 355, 364, 375, 392, 394, 434, 441, 471, 474, 479, 494, 506, 565, 572, 606], "ζ = 1/2*": [5, 47, 56, 70, 80, 84, 106, 120, 124, 127, 127, 128, 131, 147, 157, 166, 170, 188, 195, 207, 207, 211, 220, 227, 227, 228, 244, 249, 292, 294, 312, 314, 351, 352, 365, 379, 386, 391, 436, 444, 463, 472, 474, 488, 510, 567, 570, 608], "ζ = 1": [38, 58, 59, 61, 93, 97, 111, 112, 119, 123, 126, 130, 142, 148, 166, 170, 174, 176, 183, 200, 208, 208, 217, 230, 231, 232, 240, 258, 286, 291, 315, 323, 337, 351, 380, 383, 383, 384, 443, 446, 448, 466, 474, 474, 521, 563, 575, 610]}, "(0, 0, ζ)": {"ζ = 0": [-20, 0, 0, 0, 76, 97, 108, 117, 119, 128, 133, 141, 142, 151, 161, 162, 168, 189, 189, 204, 204, 213, 217, 231, 232, 233, 237, 249, 296, 302, 303, 309, 341, 355, 375, 382, 392, 394, 434, 441, 471, 474, 476, 479, 506, 565, 572, 612], "ζ = 1/4*": [18, 49, 54, 74, 80, 109, 117, 124, 131, 135, 135, 143, 145, 153, 154, 161, 170, 187, 189, 202, 203, 209, 220, 221, 222, 227, 230, 249, 292, 299, 309, 312, 335, 341, 367, 388, 390, 398, 436, 454, 463, 473, 482, 484, 499, 563, 572, 609], "ζ = 1/2": [28, 65, 71, 100, 102, 116, 122, 125, 135, 140, 143, 155, 159, 167, 167, 170, 171, 177, 180, 190, 191, 200, 203, 205, 209, 232, 234, 252, 285, 297, 314, 316, 325, 341, 354, 389, 391, 401, 441, 450, 466, 476, 485, 488, 490, 561, 573, 606]}}, "density_of_states": {"bin_width_cm-1": 40, "percent_of_modes": [1, 6, 9, 13, 11, 13, 5, 7, 5, 7, 1, 9, 4, 2, 5, 0], "percent_imaginary": "<0.1"}, "mean_frequency_cm-1": null, "zero_point_energy_meV_per_atom": null, "vibrational_entropy_J_per_K_mol_atoms": null, "isochoric_heat_capacity_J_per_K_mol_atoms": null}, "structure": {"cell": {"a": 7.55, "b": 10.946, "c": 5.332}, "sites": [["Sr", "4g", 0, 0.25, 0.4531], ["Zr", "4a", 0.25, 0, 0], ["F", "8m", 0, 0.0764, 0.1543], ["F", "16o", 0.1888, 0.1281, 0.7385]], "relaxed_in": "r²SCAN", "starting_structure": "a calculated one from the Materials Project"}, "ground_state": {"method": "r²SCAN", "program": "our DFT code", "energy_above_hull_meV_per_atom": 0, "magnetic_order": "none"}, "notes_on_the_results": {"notes": ["There are imaginary modes at 1 of the 6 wavevectors that were calculated. The lowest calculated mode is 20i cm⁻¹ at Γ. It has 100% of its kinetic energy on F. F moves furthest. So the crystal would probably distort at 0 K, unless zero-point motion prevents it. Heat can make such a structure stable, which harmonic phonons can't show.", "The sums over the modes don't count as values, since they need every mode to be real. With every imaginary mode taken as a real one of the same size, the sums over the zone give a mean frequency of 267 cm⁻¹, a zero-point energy of 49.7 meV per atom, and at 298 K an entropy of 25.3 and a heat capacity of 21.2 J/(K·mol of atoms)."]}, "run_times": {"this_property": ["Our DFT code, r²SCAN single point, 15 runs (16 atoms, 64 k-points): 11 to 33 s each on 4 vCPUs (AMD EPYC), summing to 6.1 min.", "Our DFT code, r²SCAN single point, 45 runs (32 atoms, 32 k-points): 11 to 19 s each on 16 vCPUs (AMD EPYC), summing to 11 min.", "Our DFT code, r²SCAN DFPT permittivity and Born charges with their ground state (16 atoms, 54 k-points, further k-points of its own for the field's response): 13 s on 16 vCPUs (AMD EPYC).", "phonopy, phonon spectrum and thermal properties from given force constants (16 atoms): 4 s on 4 vCPUs (AMD EPYC).", "phonopy, phonon density of states from given force constants (16 atoms): 3 s on 4 vCPUs (AMD EPYC).", "phonopy, phonon dispersion from given force constants (16 atoms): 2 s on 4 vCPUs (AMD EPYC).", "Together these used 3.4 vCPU-hours."]}}